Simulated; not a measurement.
{"formula": "AlCrF6", "space_group": "R-3", "property": "surface energy and band edges", "of": {"face": "(0 1 -1 2)", "termination": "F, with 2 F at 1.44 Å beneath it as cut"}, "method": {"name": "r²SCAN+U (U = 1 eV on Cr) on a slab, with HSE06 for the band edges that are marked so", "program": "dft", "known_error": "Magnets with a gap are untested, and on ten faces of other crystals ionisation energies were on average 0.8 eV too low in r²SCAN and 0.4 eV off in HSE06, and up to 1.7 and 1.1 too low. No slab in those tests had a U."}, "notes": ["The slab was started in the crystal's magnetic order, and no other was tried at the face.", "The band edges are the crystal's own, and leave out the face's states in the gap.", "The moments are sizes, for each element's outermost atoms, however deep those lie. Each is within a sphere whose radius is about 0.4 of its atom's shortest bond, so a change in that bond at the face changes the value by that alone.", "The cut isn't flat, but goes round some atoms.", "The cut breaks 7.9 Al–F (1.81 Å) bonds per nm², for the two new faces together.", "With a U, the d or f electrons at a face may have several states, and no other was sought.", "The slab is bare and stoichiometric. A learned potential (PET-OMat) chose its cut and starting positions, from which r²SCAN+U relaxed it, with its middle held. A reconstruction may have been missed.", "The remaining notes are on the crystal's structure and ground state.", "In our tests on five chlorides and bromides, the gap in r²SCAN with a U was up to 1.5 eV too narrow. We have tested no fluoride, whose gap may be several eV too narrow.", "r²SCAN+U can choose the wrong magnetic order, or give one to a crystal that really has none."], "caution": "The crystal's structure or ground state is in some doubt; see the notes after the results.", "values": {"surface_energy_J_per_m2": 0.87, "ionisation_energy_eV": 9.77, "electron_affinity_eV": 5.91, "ionisation_energy_hse06_eV": 11.05, "electron_affinity_hse06_eV": 5.43, "gap_at_face_eV": 2.8, "filled_surface_states_above_valence_top_eV": 1.06, "tensile_surface_stress_averaged_over_directions_N_per_m": 0.3, "outer_atoms_move_out_from_slab_middle_A": {"F": 0.03}, "moment_within_spheres_of_topmost_atoms_μB": {"Cr": 2.25}, "their_moment_within_spheres_in_the_crystal_μB": {"Cr": 2.41}}, "structure": {"cell": {"a": 4.907, "c": 12.886}, "sites": [["Al", "3a", 0, 0, 0], ["Cr", "3b", 0, 0, 0.5], ["F", "18f", 0.0106, 0.3953, 0.7475]], "relaxed_in": "r²SCAN+U (U = 1 eV on Cr)", "starting_structure": "a calculated one from the Alexandria database", "slab": {"atoms": 40, "thickness_A": 17.7, "surface_cell": {"a": 4.91, "b": 5.15, "gamma": 90.0}}}, "ground_state": {"method": "r²SCAN+U", "program": "dft", "energy_above_hull_meV_per_atom": 6, "magnetic_order": "ferromagnetic", "kind_of_order_is_decided_in_this_method": false}, "notes_on_the_results": {"notes": ["The remaining notes are on the crystal's structure and ground state.", "The magnetic order is undecided, since the lowest states are too close to rank with confidence.", "The gap depends on the order: in r²SCAN+U and on the same k-points, another state, with opposed spins and no net moment, has a gap that is 0.16 eV wider."]}, "run_times": {"this_property": ["The learned potential PET-OMat, first guess at the structure, which DFT may not use (8 atoms): 11 s on 4 vCPUs (Intel Xeon).", "The learned potential PET-OMat, screening and relaxations of candidate slabs, 3 runs (at most 96 atoms): from 72 s (1 face) to 6.4 min (14 faces) on 16 vCPUs (AMD EPYC), summing to 10 min.", "r²SCAN+U relaxation in a fixed cell, 6 runs (spin-polarised, cell with vacuum): from 22 s (24 atoms, 16 k-points, 5 steps) to 73 s (80 atoms, 8 k-points, 6 steps) on 16 vCPUs (AMD EPYC), summing to 4.5 min.", "r²SCAN+U single point, 9 runs (spin-polarised): from 10 s (16 atoms, 90 k-points) to 64 s (80 atoms, 15 k-points, cell with vacuum) on 16 vCPUs (AMD EPYC), summing to 4.0 min.", "r²SCAN+U single point, 3 runs (spin-polarised): from 12 s (8 atoms, 150 k-points) to 29 s (24 atoms, 9 k-points, cell with vacuum) on 4 vCPUs (AMD EPYC), summing to 56 s.", "r²SCAN+U single point with band energies, 3 runs (spin-polarised, cell with vacuum): from 64 s (40 atoms, 20 k-points, bands at 38 k-points) to 2.0 min (80 atoms, 15 k-points, bands at 29 k-points) on 16 vCPUs (AMD EPYC), summing to 4.6 min.", "r²SCAN+U single point with band energies, 2 runs (8 atoms, bands at 1 k-point, spin-polarised): 6 s (98 k-points) and 8 s (4×4×4 k-mesh) on 4 vCPUs (AMD EPYC).", "HSE06 single point (8 atoms, 4×4×4 k-mesh, spin-polarised): 13 s on 16 vCPUs (AMD EPYC).", "HSE06 single point, 3 runs (spin-polarised, cell with vacuum): from 46 s (24 atoms, 9 k-points) to 2.2 min (48 atoms, 6 k-points) on 16 vCPUs (AMD EPYC), summing to 4.6 min.", "Together these used 7.5 vCPU-hours.", "These runs were for 3 cuts of its faces together."]}}